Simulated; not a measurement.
{"formula": "Na2ReO3", "space_group": "P6_3/mcm", "property": "spin–orbit splittings at the band edges", "method": {"name": "r²SCAN with spin–orbit coupling", "program": "dft", "known_error": "In our tests on 11 semiconductors with no atom heavier than tellurium, r²SCAN's split-off energies were typically 5% under the measured ones (in Carrier and Wei, arXiv:cond-mat/0403409), while its gaps are usually too narrow, and its spin splittings have had only one test against measurement (Sakano et al., arXiv:1205.3005)."}, "notes": ["The bands, and so the gap, were made self-consistent with spin–orbit coupling, with no atom moved.", "The crystal has an inversion, which with time reversal keeps every level twofold, so no band's spins are split.", "The remaining notes are on the crystal's structure and ground state.", "The gap in r²SCAN is typically 20 to 30% too narrow, by our tests."], "values": {"r²SCAN_gap_without_the_coupling_eV": 2.29, "r²SCAN_gap_with_the_coupling_eV": 2.22, "valence_top_at": "M", "conduction_bottom_at": "Γ", "valence_spin_splitting_meV": 0, "valence_spin_splitting_coefficient_α_eV_Å": 0, "conduction_spin_splitting_meV": 0, "conduction_spin_splitting_coefficient_α_eV_Å": 0}, "structure": {"cell": {"a": 5.551, "c": 12.112}, "sites": [["Na", "4c", "1/3", "2/3", 0.25], ["Na", "4d", "1/3", "2/3", 0], ["Re", "4e", 0, 0, 0.1552], ["O", "12k", 0.3195, 0, 0.1235]], "relaxed_in": "r²SCAN", "starting_structure": "a calculated one from the Materials Project"}, "ground_state": {"method": "r²SCAN", "program": "dft", "energy_above_hull_meV_per_atom": 0, "magnetic_order": "none"}, "notes_on_the_results": {"notes": ["Without the coupling, neither edge is a threefold level that lies clear of the other bands, so no split-off energy is given."]}, "run_times": {"this_property": ["r²SCAN+SOC single point with band energies (24 atoms, 32 k-points, with a search for the band edges over many further k-points): 15 s on 16 vCPUs (Intel Xeon)."]}}